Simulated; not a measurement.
{"formula": "La2IrGa2", "space_group": "C2/m", "property": "relaxed structure and formation energy", "method": {"name": "r²SCAN", "program": "dft", "known_error": "On alloys and other crystals with few anions or none in our tests, it missed measured formation enthalpies by 0.05 eV per atom and volumes by 1.5% on average. Its competing phases and elements may have used any of our builds. Put on one zero, their energies agreed within 0.13 meV per atom in nine of ten, but about one magnetic run in fifty ended in another state."}, "notes": ["A learned potential took the relaxation's first steps, and DFT finished it. No distortion of lower symmetry was looked for, except any that an order of spins or orbitals brings, so the crystal may be unstable against one.", "The values with spin–orbit coupling rest on a further run, with no atom moved. All the others leave it out.", "The hull is built from a list of measured and predicted phases of these elements, in the same method. Most of those were relaxed by a learned potential and then loosely by DFT, which in a few left the potential's cell as it was.", "In our tests the cohesive energies of 22 transition metals missed by 0.4 eV per atom on average, and a compound carries its elements' errors in proportion.", "The states at the Fermi level are averaged over about 0.1 eV.", "A label such as La1 counts that element's sites, in the structure's order.", "The formation energy is relative to double hcp La, fcc Ir and α-Ga."], "structure": {"cell": {"a": 11.802, "b": 3.986, "c": 11.946, "beta": 117.57}, "sites": [["La", "4i", 0.093, 0, 0.3823], ["La", "4i", 0.2804, 0, 0.8591], ["Ir", "4i", 0.4304, 0, 0.1966], ["Ga", "4i", 0.0297, 0, 0.9128], ["Ga", "4i", 0.38, 0, 0.3882]], "relaxed_in": "r²SCAN", "before_relaxation": {"source": "a calculated one from the Alexandria database", "space_group": "C2/m", "cell": {"a": 11.834, "b": 3.976, "c": 12.092, "beta": 117.87}, "sites": [["La", "4i", 0.0926, 0, 0.3826], ["La", "4i", 0.2815, 0, 0.8599], ["Ir", "4i", 0.429, 0, 0.1978], ["Ga", "4i", 0.0284, 0, 0.9115], ["Ga", "4i", 0.3772, 0, 0.3876]]}}, "values": {"formation_energy_eV_per_atom": -0.772, "energy_above_hull_meV_per_atom": 52, "cohesive_energy_eV_per_atom": 4.91, "band_gap_eV": 0.0, "states_at_fermi_level_per_eV_per_atom": 0.75, "unenhanced_sommerfeld_coefficient_mJ_per_K2_per_mol_of_atoms": 1.76, "density_g_per_cm3": 8.13, "volume_Å3_per_atom": 24.91, "magnetic_order": "none", "formation_energy_with_spin_orbit_eV_per_atom": -0.766, "band_gap_with_spin_orbit_eV": 0.0, "states_at_fermi_level_with_spin_orbit_per_eV_per_atom": 0.78, "dimensions_of_bonding": 3, "is_polar": false, "nearest_neighbours_Å": {"Ga–Ga": 2.49, "Ir–Ga": 2.54, "La–Ir": 2.94}, "neighbours": {"La1": "2 Ir at 2.94 Å, 6 Ga at 3.13 to 3.35 Å and 5 La (2 at 3.99 and 3 at 4.00 Å)", "La2": "4 Ir (2 at 3.01, 1 at 3.58 and 1 at 3.77 Å), 7 Ga at 3.28 to 3.36 Å and 3 La (2 at 3.99 and 1 at 4.00 Å)", "Ir": "3 Ga (2 at 2.54 and 1 at 2.62 Å) and 6 La (4 at 2.94 to 3.01 and 2 at 3.58 to 3.77 Å)", "Ga1": "1 Ga at 2.49 Å, 2 Ir at 2.54 Å and 6 La at 3.13 to 3.36 Å", "Ga2": "1 Ir at 2.62 Å, 1 Ga at 2.86 Å (Ir–Ga–Ga 107°) and 7 La at 3.23 to 3.35 Å"}, "shortest_distances_of_other_pairs_Å": {"Ir–Ir": 3.99}, "lowest_mixture_of_other_formulas": [{"formula": "La3Ir2Ga2", "space_group": "Pbcm", "share_of_atoms": 0.7, "formation_energy_eV_per_atom": -0.826, "structure_is_from": "Alexandria"}, {"formula": "LaGa2", "space_group": "P6/mmm", "share_of_atoms": 0.3, "formation_energy_eV_per_atom": -0.819, "structure_is_from": "the Materials Project"}], "energy_above_that_mixture_meV_per_atom": 52}, "notes_on_the_results": {"notes": ["Another structure of this formula, one from Alexandria in space group C2/m too, lies 4 meV per atom below the crystal, which counts as a tie, and its volume is about 3% smaller.", "No lower state came from starting with parallel or opposed spins."]}, "run_times": {"relaxation_and_ground_state": ["The learned potential PET-MAD, first guess at the structure, which DFT may not use (10 atoms): 17 s on 4 vCPUs (AMD EPYC).", "r²SCAN single point, 4 runs (10 atoms): from 13 s (144 k-points, light settings) to 22 s (135 k-points, light settings) on 4 vCPUs (Intel Xeon), summing to 64 s.", "r²SCAN single point, 9 runs: from 5 s (10 atoms, 135 k-points, spin-polarised, light settings) to 21 s (20 atoms, 90 k-points, spin-polarised, light settings) on 16 vCPUs, summing to 95 s.", "r²SCAN relaxation (10 atoms, 180 k-points, 6 steps): 19 s on 16 vCPUs (Intel Xeon).", "r²SCAN single point with band energies (10 atoms, 200 k-points, bands at 283 k-points): 21 s on 16 vCPUs (Intel Xeon).", "r²SCAN single point with density of states (10 atoms, 100 k-points, 800-point k-mesh for the density of states): 22 s on 16 vCPUs (Intel Xeon).", "r²SCAN+SOC single point with density of states (10 atoms, 100 k-points, 800-point k-mesh for the density of states): 45 s on 16 vCPUs (AMD EPYC).", "Together these used 59 vCPU-minutes."]}}